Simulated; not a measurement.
{"formula": "MoSeI", "space_group": "F-43m", "property": "relaxed structure and formation energy", "method": {"name": "r²SCAN", "program": "dft", "known_error": "On oxides and halides in our tests, it missed measured formation enthalpies by 0.07 eV per atom and volumes by 1% on average. Its competing phases and elements may have used any of our builds. Put on one zero, their energies agreed within 0.13 meV per atom in nine of ten, but about one magnetic run in fifty ended in another state."}, "notes": ["A learned potential took the relaxation's first steps, and DFT finished it. No distortion of lower symmetry was looked for, except any that an order of spins or orbitals brings, so the crystal may be unstable against one.", "The values with spin–orbit coupling rest on a further run, with no atom moved. All the others leave it out.", "The hull is built from a list of measured and predicted phases of these elements, in the same method. Most of those were relaxed by a learned potential and then loosely by DFT, which in a few left the potential's cell as it was.", "In our tests the cohesive energies of 22 transition metals missed by 0.4 eV per atom on average, and a compound carries its elements' errors in proportion.", "The formation energy is relative to bcc Mo, trigonal Se and solid I₂.", "Our list of phases has no other structure of this formula, so none was compared.", "The gap in r²SCAN is typically 20 to 30% too narrow, by our tests."], "values": {"formation_energy_eV_per_atom": -0.592, "energy_above_hull_meV_per_atom": 19, "cohesive_energy_eV_per_atom": 3.73, "band_gap_eV": 1.11, "gap_is_direct": false, "least_direct_gap_eV": 1.17, "density_g_per_cm3": 6.7, "volume_Å3_per_atom": 24.93, "magnetic_order": "none", "formation_energy_with_spin_orbit_eV_per_atom": -0.582, "band_gap_with_spin_orbit_eV": 1.08, "least_direct_gap_with_spin_orbit_eV": 1.12, "dimensions_of_bonding": 3, "is_polar": false, "nearest_neighbours_Å": {"Mo–Se": 2.47, "Mo–I": 2.99}, "neighbours": {"Mo": "3 Se at 2.47 Å, 3 Mo at 2.84 Å and 3 I at 2.99 Å [MoSe₃I₃ octahedron, angles 76 to 107°]", "Se": "3 Mo at 2.47 Å", "I": "3 Mo at 2.99 Å"}, "lowest_mixture_of_other_formulas": [{"formula": "MoI2", "space_group": "Cmce", "share_of_atoms": 0.5, "formation_energy_eV_per_atom": -0.473, "structure_is_from": "the Materials Project"}, {"formula": "MoSe2", "space_group": "R3m", "share_of_atoms": 0.5, "formation_energy_eV_per_atom": -0.749, "structure_is_from": "the Materials Project"}], "energy_above_that_mixture_meV_per_atom": 19}, "structure": {"cell": {"a": 10.616}, "sites": [["Mo", "16e", 0.0945, 0.0945, 0.0945], ["Se", "16e", 0.8678, 0.8678, 0.8678], ["I", "16e", 0.3724, 0.3724, 0.3724]], "relaxed_in": "r²SCAN", "before_relaxation": {"source": "a calculated one from the Open Quantum Materials Database", "space_group": "F-43m", "cell": {"a": 10.607}, "sites": [["Mo", "16e", 0.0956, 0.0956, 0.0956], ["Se", "16e", 0.8671, 0.8671, 0.8671], ["I", "16e", 0.372, 0.372, 0.372]]}}, "notes_on_the_results": {"notes": ["Through its 3 Se and 3 I, Mo shares edges with 6 Mo.", "No lower state came from starting with parallel or opposed spins.", "The band gap is indirect, from Γ to X. The least direct gap lies at X."]}, "run_times": {"relaxation_and_ground_state": ["The learned potential PET-MAD, first guess at the structure, which DFT may not use (12 atoms): 16 s on 4 vCPUs (AMD EPYC).", "r²SCAN single point, 5 runs (12 atoms): from 6 s (3×3×3 k-mesh) to 21 s (3×3×3 k-mesh, spin-polarised) on 4 vCPUs (Intel Xeon), summing to 73 s.", "r²SCAN relaxation (12 atoms, 3×3×3 k-mesh, 5 steps): 22 s on 4 vCPUs (Intel Xeon).", "r²SCAN single point with band energies, 2 runs (12 atoms, 3×3×3 k-mesh): 19 s (bands at 5 k-points) and 20 s (bands at 21 k-points) on 4 vCPUs (Intel Xeon).", "r²SCAN+SOC single point with band energies (12 atoms, 3×3×3 k-mesh, bands at 8 k-points): 12 s on 16 vCPUs (Intel Xeon).", "Together these used 13 vCPU-minutes."]}}